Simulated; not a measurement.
{"formula": "ZnGa5O8", "space_group": "F-43m", "property": "orbital make-up of the electronic states", "method": {"name": "r²SCAN, with Löwdin's projections of the states", "program": "our DFT code", "known_error": "In our tests on 61 crystals, our DFT code and VASP agreed within 0.05 eV on a centre and 1 point on a share nine times in ten, but another choice of orbitals often changes a share by 10 to 60% of itself, and typically moves a centre by 0.1 eV, or by 0.3 for an early metal's d and 0.7 for a metal's p."}, "notes": ["Our DFT code projects the states on free atoms' orbitals, made orthogonal by Löwdin's method, and our own script averages over energy, so counts and shares are approximate.", "A shell's centre is the mean energy of the middle 80% of its filled states, over all its element's atoms, and its marks are the means around their 10% and 90% points. Its count includes its share of the bonds, so a formally empty shell has one too.", "In our tests against measurement (in arXiv:1505.05245 and arXiv:2007.11150), r²SCAN put the d states of Zn and Cd 1.6 to 3.2 eV too high.", "Energies are from the Fermi level, and states are counted down to −12 eV, or −17 for Zn 3d and Ga 4s. A shell may have gaps between its marks, so its centre is a mean and needn't be a level. Weight in a distant band can pull a mark far out, and the centre too.", "Densities of states are of both spins, and are converged to about 5%, except beside narrow peaks and in dips. Those at the Fermi level are averaged over about 0.1 eV, so beside a steep edge they take in its tail.", "The rest of the states lies in shells that aren't named, such as most elements' outer s, or in no orbital, as between the atoms. Most metals' empty p shells aren't projected on, so their neighbours' counts and shares take in part of that weight."], "caution": "Some of these results are doubtful; see the notes after them.", "values": {"filled_shells": {"Zn 3d": {"electrons_per_atom": 9.9, "centre_eV": -8.65, "lower_mark_eV": -9.8, "upper_mark_eV": -6.6}, "Ga 4s": {"electrons_per_atom": 0.6, "centre_eV": -9.61, "lower_mark_eV": -11.0, "upper_mark_eV": -3.0}, "Ga 4p": {"electrons_per_atom": 0.8, "centre_eV": -8.09, "lower_mark_eV": -10.1, "upper_mark_eV": -5.7}, "O 2p": {"electrons_per_atom": 5.0, "centre_eV": -7.34, "lower_mark_eV": -10.3, "upper_mark_eV": -5.4}}, "states_at_the_fermi_level_per_eV_per_atom": 0.082, "mean_states_per_eV_per_atom_in_ranges_from_the_fermi_level": {"−1.5 to 0 eV": 0.041, "−0.3 to 0 eV": 0.074, "0 to 0.3 eV": 0.086, "0 to 1.5 eV": 0.11}, "shares_at_the_fermi_level_percent": {"Ga 4s": 37, "O 2p": 26, "Ga 4p": 17, "the rest": 21}, "states_at_the_fermi_level_per_eV_per_atom_of_its_element": {"Zn 3d": 0.0, "Ga 4s": 0.084, "Ga 4p": 0.039, "O 2p": 0.037}}, "structure": {"cell": {"a": 8.405}, "sites": [["Zn", "4a", 0, 0, 0], ["Ga", "4c", 0.25, 0.25, 0.25], ["Ga", "16e", 0.6262, 0.6262, 0.6262], ["O", "16e", 0.3855, 0.3855, 0.3855], ["O", "16e", 0.8631, 0.8631, 0.8631]], "relaxed_in": "r²SCAN", "starting_structure": "a calculated one from the Alexandria database"}, "ground_state": {"method": "r²SCAN", "program": "our DFT code", "energy_above_hull_meV_per_atom": 103, "magnetic_order": "none"}, "notes_on_the_results": {"notes": ["What a shell has below the lowest energy that is counted, as in the 2s bands of N, O and F, is left out, so its count can be short. That limit may run through a band here, so the marks and centres of Ga 4p and O 2p may depend on it.", "Within 1.5 eV of the Fermi level the density of states, per eV and atom and averaged over about 0.1 eV, is highest (0.30) at the upper end of that range. Within 1.5 eV of the Fermi level it is lowest (0.014) at +0.85 eV."]}, "run_times": {"this_property": ["Our DFT code, r²SCAN single point with density of states (14 atoms, 8×8×8 k-mesh, 14×14×14 k-mesh for the density of states): 15 s on 16 vCPUs (AMD EPYC)."]}}